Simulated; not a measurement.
{"formula": "Nb2Ir2SnSi", "space_group": "Pm", "property": "Mössbauer parameters", "of": {"nucleus": "119Sn"}, "method": {"name": "r²SCAN", "program": "dft", "known_error": "In our tests its isomer shifts missed 27 measured ones by 0.12 mm/s on average, and its splittings were typically a quarter off, and too large for tin(II)."}, "notes": ["The parameters are for atoms at rest. Velocities are for the γ ray of 23.87 keV. The splitting has the sign of eQVzz, for the excited level's tabulated quadrupole moment Q of −132 mb (Stone, IAEA, INDC(NDS)-0833, 2021). A site's number counts its element's sites in the structure's order.", "The isomer shift is against CaSnO₃ or SnO₂, from the density at the nucleus by a straight line that is fitted to the measured shifts of 27 sites. How well it ranks similar crystals hasn't been tested.", "Spin–orbit coupling is left out, which can move the gradients at and beside Ir and Sn. In our tests it moved some heavy elements' by next to nothing, and Bi's in Bi₂Se₃ by over half.", "Where the asymmetry is near 1, the signs and Vzz's axis say little.", "The remaining notes are on the crystal's structure and ground state.", "In an intermetallic compound, boride, carbide or silicide of a transition metal, the gap in r²SCAN can be too wide as well as too narrow."], "values": {"sites": {"Sn1": {"isomer_shift_mm_per_s": 1.4, "quadrupole_splitting_mm_per_s": 0.09, "Vzz_1e21_V_per_m2": -0.96, "asymmetry": 0.72, "Vzz_axis": "towards a neighbouring Ir"}, "Sn2": {"isomer_shift_mm_per_s": 1.39, "quadrupole_splitting_mm_per_s": 0.25, "Vzz_1e21_V_per_m2": 2.58, "asymmetry": 0.98}, "Sn3": {"isomer_shift_mm_per_s": 1.4, "quadrupole_splitting_mm_per_s": -0.19, "Vzz_1e21_V_per_m2": 2.26, "asymmetry": 0.19, "Vzz_axis": "at 88° to its shortest bond (to Ir)"}, "Sn4": {"isomer_shift_mm_per_s": 1.39, "quadrupole_splitting_mm_per_s": -0.26, "Vzz_1e21_V_per_m2": 2.9, "asymmetry": 0.65, "Vzz_axis": "towards a neighbouring Ir"}}, "mean_isomer_shift_mm_per_s": 1.39}, "structure": {"cell": {"a": 10.498, "b": 4.282, "c": 10.522, "beta": 109.45}, "sites": [["Nb", "1a", 0, 0, 0], ["Nb", "1a", 0.2432, 0, 0.7534], ["Nb", "1a", 0.4925, 0, 0.4867], ["Nb", "1a", 0.7508, 0, 0.2469], ["Nb", "1b", 0.1212, 0.5, 0.3643], ["Nb", "1b", 0.3693, 0.5, 0.1213], ["Nb", "1b", 0.6265, 0.5, 0.8762], ["Nb", "1b", 0.8677, 0.5, 0.621], ["Ir", "1a", 0.0012, 0, 0.2412], ["Ir", "1a", 0.2409, 0, 0.9995], ["Ir", "1a", 0.497, 0, 0.7476], ["Ir", "1a", 0.7358, 0, 0.4866], ["Ir", "1b", 0.1182, 0.5, 0.6341], ["Ir", "1b", 0.3682, 0.5, 0.3593], ["Ir", "1b", 0.6334, 0.5, 0.1306], ["Ir", "1b", 0.8802, 0.5, 0.8806], ["Sn", "1a", 0.498, 0, 0], ["Sn", "1a", 0.7474, 0, 0.7458], ["Sn", "1a", 0.9966, 0, 0.4961], ["Sn", "1b", 0.3682, 0.5, 0.6186], ["Si", "1a", 0.2462, 0, 0.2438], ["Si", "1b", 0.1199, 0.5, 0.8749], ["Si", "1b", 0.6211, 0.5, 0.3676], ["Si", "1b", 0.8748, 0.5, 0.1221]], "relaxed_in": "r²SCAN", "starting_structure": "a calculated one from the Open Quantum Materials Database"}, "ground_state": {"method": "r²SCAN", "program": "dft", "energy_above_hull_meV_per_atom": 68, "magnetic_order": "none"}, "notes_on_the_results": {"notes": ["At Sn2 the asymmetry is so near 1 that the quadrupole splitting and Vzz have no sign.", "By Löwdin's projections, Sn2's valence shell holds 1.31 s and 3.02 p electrons, of which the p orbital along the axis of Vzz holds 1.00 electrons, and the two across it 1.01 each on average; Sn3's valence shell holds 1.32 s and 3.03 p electrons, of which the p orbital along the axis of Vzz holds 1.00 electrons, and the two across it 1.01 each on average; Sn4's valence shell holds 1.33 s and 3.03 p electrons, of which the p orbital along the axis of Vzz holds 1.00 electrons, and the two across it 1.01 each on average. These counts move charge from anions to cations, so they compare only between sites with like neighbours, and to about 0.03 electron. In our tests an imbalance of under 0.2 electron followed the gradient poorly. In a few test crystals an s electron was worth about +3.6 mm/s of shift, and a p electron −0.4."]}, "run_times": {"this_property": ["r²SCAN single point with electric field gradients (24 atoms, 84 k-points): 34 s on 16 vCPUs (Intel Xeon).", "r²SCAN single point (24 atoms, 84 k-points): 65 s on 16 vCPUs (Intel Xeon).", "Together these used 26 vCPU-minutes."]}}